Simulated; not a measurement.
{"material": "A free film of body-centred tetragonal (P4₂/mnm) ZnO with (100) faces, 4 layers of cations thick, at its crystal's own lattice, bare", "series": ["A free film of body-centred tetragonal (P4₂/mnm) ZnO with (100) faces, at its crystal's own lattice, bare. What changes is the thickness.", "A free film of a compound in the phase body-centred tetragonal (P4₂/mnm) with (100) faces, 4 layers of cations thick, at its crystal's own lattice, bare. What changes is the compound."], "method": "Plane-wave PAW DFT in VASP 6.6.1, with static nuclei and a 600 eV cutoff, on a neutral periodic film of Zn8O8 with 14 Å of vacuum and a dipole correction. It was cut from the crystal's r²SCAN+rVV10 structure (indexed on a cell of 5.492, 5.492 and 3.254 Å at 90.0°, 90.0° and 90.0°), with a face of 3.254 × 5.492 Å at 90.0°. Energies are on a 3×3 k-mesh that is shifted off Γ. Levels are on a 6×4 one with Γ, which can miss a band's edge, and so are HSE06's energies, as differences from r²SCAN+rVV10's. One-shot HSE06 is HSE06's energy and levels on r²SCAN+rVV10's orbitals, without self-consistency. There is no vibrational energy, substrate or electrode. The learned potential PET-MAD, with an electrostatic term of ours, relaxed 335 arrangements of a face on 2 cuts of the crystal, with the inside held, and then 51 whole films. With its steps, r²SCAN+rVV10 relaxed 1 structure. No larger cell was searched, and no other phase unless the film fell into it. Every atom was free, with no symmetry. The other functionals' values are single points on that structure and on its crystal's. By our own marks, a film keeps its phase if at most a twentieth of its middle layers' bonds break, as few are new, and as vectors they lie within 0.35 Å of the crystal's on average. A bond that moves by over 1.2 Å counts as broken.", "known_errors": ["r²SCAN+rVV10's bare surface energies, as means over Wulff shapes, against 17 measured on oxides, nearly all by calorimetry on powders: 28% off on average (our mark is 25%), and 7 are too large in size; the changes between them are 79% off (mark 50%), and 37 of 49 go the right way. This missed our marks. The measurements disagree too: monoclinic ZrO2 has 3.45 J/m² by its heat of solution (Radha et al., 2009), and 1.93 by that of adsorbing water (Drazin and Castro, 2015).", "r²SCAN+rVV10's shifts of the outer atoms, against 18 from diffraction on TiO2, Al2O3, MgO and ZnO: 64% off on average (our mark is 40%), and 12 are too large in size; 16 of 18 have the right sign. This missed our marks.", "The crystals' ionisation energies in HSE06, one-shot or self-consistent, against 9 from photoemission on oxides and GaN: 7% off on average (our mark is 10%), and 3 are too large in size; the changes between them are 71% off (mark 50%), and 24 of 27 go the right way. This missed our marks.", "A search with twice the effort, from another seed, found a lower form, by over 0.02 J/m², in 0 of 40 bare films that keep their phase. The largest gain was 0.00 J/m², or 0% of their mean surface energy.", "The records give the forms so found, but a film with no such start may have missed as much.", "In PBEsol, Quantum ESPRESSO's energies for each area differ from VASP's by 1.1% on average, in 82 of our bare films.", "On average over the 27 of our bare ZnO films that had both, one-shot HSE06 differs from self-consistent HSE06 by 0.4% in the energy for each area, +0.32 eV (+5.0%) in the ionisation energy and +0.09 eV (+3.4%) in the gap."], "thickness_at_the_crystal's_density_nm": 1.1, "r²SCAN+rVV10_phase": "Of the 24 bonds that its middle has as cut, it has broken 0, and it has made 0 new. As vectors they lie 0.14 Å from the crystal's. The coordination there is 3.9. So it keeps its phase.", "energies": {"about": "The film's energy over that of its crystal, for the area of its two faces, so it's their mean.", "surface_energy_J_per_m2": {"r²SCAN+rVV10": 0.92, "r²SCAN": 0.767, "PBEsol": 0.673, "LDA": 0.777, "one-shot HSE06": 0.669, "HSE06": 0.672, "spread_as_percent_of_the_main_value": 27}, "the_compound's_usual_phase": "wurtzite (P6₃mc)", "the_film's_energy_over_that_phase's_crystal_meV_per_cation": {"r²SCAN+rVV10": 333.2, "r²SCAN": 279.5, "PBEsol": 249.7, "LDA": 289.8, "one-shot HSE06": 237.4, "HSE06": 236.3}, "its_own_crystal's_part_of_that_meV_per_cation": {"r²SCAN+rVV10": 76.7, "r²SCAN": 65.5, "PBEsol": 61.9, "LDA": 73.0, "one-shot HSE06": 50.7, "HSE06": 48.9}}, "r²SCAN+rVV10_stress": {"about": "The film's stress beyond its crystal's, as the mean of its two faces. It's positive where a face would shrink, and x is along the cell's first axis.", "surface_stress_N_per_m": {"xx": -1.12, "yy": -1.33, "xy": 0.0}}, "levels_eV": {"the_top's_vacuum_over_the_bottom's": {"r²SCAN+rVV10": -0.01, "r²SCAN": -0.01, "PBEsol": -0.01, "LDA": -0.01, "HSE06": -0.01}, "about_the_edges": "Against the vacuum beside each face. The film's own edges are its last filled and first empty levels, wherever in the film they lie. The crystal's edges are those of the bulk, placed by the mean potential at the middle layers' cations, so they leave out surface states and confinement.", "the_film's_own_edges": {"r²SCAN+rVV10": {"top": {"ionisation_energy": 5.8, "electron_affinity": 4.43}, "bottom": {"ionisation_energy": 5.81, "electron_affinity": 4.44}, "gap": 1.37}, "one-shot HSE06": {"top": {"ionisation_energy": 6.91, "electron_affinity": 4.15}, "bottom": {"ionisation_energy": 6.92, "electron_affinity": 4.16}, "gap": 2.76}, "HSE06": {"top": {"ionisation_energy": 6.61, "electron_affinity": 3.94}, "bottom": {"ionisation_energy": 6.62, "electron_affinity": 3.95}, "gap": 2.68}}, "the_crystal's_edges": {"r²SCAN+rVV10": {"top": {"ionisation_energy": 6.04, "electron_affinity": 4.88}, "bottom": {"ionisation_energy": 6.05, "electron_affinity": 4.89}, "gap": 1.16}, "one-shot HSE06": {"top": {"ionisation_energy": 7.13, "electron_affinity": 4.53}, "bottom": {"ionisation_energy": 7.14, "electron_affinity": 4.54}, "gap": 2.6}, "HSE06": {"top": {"ionisation_energy": 6.87, "electron_affinity": 4.34}, "bottom": {"ionisation_energy": 6.88, "electron_affinity": 4.35}, "gap": 2.53}}}, "r²SCAN+rVV10_structure": {"about": "Coordinations are Hoppe's effective ones, with their weighted bond lengths. An anion's charge is Bader's, with its hydrogens'. A face's anions are those down to 1.2 Å under its outer layer of cations.", "space_group_within_0.05_A": "P2/m", "its_cut_leaves_two_like_faces": true, "the_crystal": {"coordination": 4.0, "bond_A": 1.966, "bader_charge_e": 1.27, "anions": ["4 O on 4 cations at 1.97 Å, -1.27 e"]}, "layers_of_cations_from_the_top": {"coordination": [3.4, 3.9, 3.9, 3.4], "bond_A": [1.917, 1.96, 1.96, 1.917], "bader_charge_e": [1.26, 1.27, 1.27, 1.26]}, "spacings_between_them_A": [2.613, 2.69, 2.613], "their_changes_from_the_crystal's_percent": [-4.8, -2.0, -4.8], "each_face's_anions_and_any_foreign_ones_inside": {"top": ["1 O on 3 cations at 1.88 Å, -1.23 e", "1 O on 4 cations at 1.97 Å, -1.26 e"], "bottom": ["1 O on 3 cations at 1.88 Å, -1.23 e", "1 O on 4 cations at 1.97 Å, -1.26 e"]}, "cell_A": [[3.254, 0.0, 0.0], [0.0, 5.492, 0.0], [0.0, 0.0, 22.8]], "fractional_positions": {"O": "0.5093 0.1945 0.6934; 0.0094 0.6964 0.6630; 0.0093 0.3215 0.5760; 0.5094 0.8227 0.5437; 0.5093 0.1932 0.4563; 0.0094 0.6944 0.4240; 0.0097 0.3179 0.3372; 0.5098 0.8198 0.3066", "Zn": "0.5094 0.8637 0.6794; 0.0093 0.3341 0.6679; 0.0093 0.6770 0.5727; 0.5092 0.1858 0.5454; 0.5094 0.8302 0.4546; 0.0092 0.3390 0.4275; 0.0098 0.6801 0.3321; 0.5095 0.1505 0.3208"}}, "run_times": ["a crystal's r²SCAN+rVV10 relaxation in VASP, with steps from PET-MAD (8 atoms): 727 s on 16 vCPUs (AMD EPYC).", "a search of the faces with the learned potential PET-MAD, 3 runs (16 atoms): 100 to 149 s each on 16 vCPUs (AMD EPYC).", "a film's r²SCAN+rVV10 relaxation in VASP, with steps from PET-MAD (16 atoms): 295 s on 16 vCPUs (AMD EPYC).", "relaxations with the learned potential PET-MAD (16 atoms): 28 s on 8 vCPUs (Intel Xeon).", "a film's single points in VASP, in r²SCAN+rVV10, r²SCAN, PBEsol and the LDA, with Bader's charges by critic2 (16 atoms): 331 s on 16 vCPUs (Intel Xeon).", "a film's one-shot HSE06 single point in VASP, after one in r²SCAN+rVV10 (16 atoms): 422 s on 16 vCPUs (AMD EPYC).", "a film's HSE06 single point in VASP, after one in r²SCAN+rVV10 (16 atoms): 1,797 s on 32 vCPUs (Intel Xeon).", "a crystal's single points in VASP, in r²SCAN+rVV10, r²SCAN, PBEsol and the LDA, with Bader's charges by critic2, 2 runs (4 to 8 atoms): 258 to 301 s each on 8 vCPUs (AMD EPYC).", "a crystal's one-shot HSE06 single point in VASP, after one in r²SCAN+rVV10, 2 runs (8 atoms): 255 to 351 s each on 16 vCPUs (AMD EPYC).", "a crystal's HSE06 single point in VASP, after one in r²SCAN+rVV10, 3 runs (4 to 8 atoms): 2,383 to 4,555 s each on 32 vCPUs (AMD EPYC, Intel Xeon).", "a crystal's single points in VASP, in r²SCAN+rVV10, r²SCAN, PBEsol and the LDA, with Bader's charges by critic2 (8 atoms): 472 s on 16 vCPUs (AMD EPYC).", "a crystal's r²SCAN+rVV10 relaxation in VASP, with steps from PET-MAD, 4 runs (2 to 4 atoms): 198 to 322 s each on 8 vCPUs (AMD EPYC).", "a crystal's one-shot HSE06 single point in VASP, after one in r²SCAN+rVV10 (4 atoms): 370 s on 8 vCPUs (AMD EPYC)."]}